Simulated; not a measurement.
{"formula": "Zr3Ni6Ge5", "space_group": "Pmmn", "property": "plasma frequency and Fermi velocity", "method": {"name": "r²SCAN", "program": "The DFT code and BoltzTraP2 26.3.1", "known_error": "In our tests on 28 metals, its plasma frequencies missed the measured ones by 13% in the median and were mostly too high, most of all in the magnets Fe and FeSn, at 1.7 and 2.6 times the measured."}, "notes": ["BoltzTraP2 interpolated the bands from 256 irreducible k-points. The sums over the Fermi surface are at 300 K, without spin–orbit coupling. The plasma frequency is Drude's, unscreened. All electrons are taken to have one mean free path λ, which isn't calculated. Correlations that make electrons heavier are left out."], "structure": {"origin_choice": 2, "cell": {"a": 3.883, "b": 11.861, "c": 8.729}, "sites": [["Zr", "2a", 0.25, 0.25, 0.2435], ["Zr", "4e", 0.25, 0.5747, 0.2383], ["Ni", "2b", 0.25, 0.75, 0.0084], ["Ni", "2b", 0.25, 0.75, 0.4761], ["Ni", "4e", 0.25, 0.09, 0.9965], ["Ni", "4e", 0.25, 0.5601, 0.5852], ["Ge", "2a", 0.25, 0.25, 0.8275], ["Ge", "4e", 0.25, 0.1317, 0.5308], ["Ge", "4e", 0.25, 0.5851, 0.8517]], "relaxed_in": "r²SCAN", "starting_structure": "a calculated one from the Alexandria database"}, "values": {"plasma_frequency_eV": 2.19, "rms_fermi_velocity_1e5_m_per_s": 2.44, "resistivity_times_mean_free_path_1e-16_ohm_m2": 27.5, "lowest_plasma_frequency_eV": 1.47, "highest_plasma_frequency_eV": 3.0, "resistivity_times_mean_free_path_along_best_axis_1e-16_ohm_m2": 16.0, "resistivity_times_mean_free_path_along_worst_axis_1e-16_ohm_m2": 56.4}, "ground_state": {"method": "r²SCAN", "program": "dft", "energy_above_hull_meV_per_atom": 17, "magnetic_order": "none"}, "notes_on_the_results": {"notes": ["The plasma frequency is 3.00 eV along a, 1.78 along b and 1.47 along c, with a root mean square of 2.19. On their own k-mesh, these sums have 0.44 states per eV and atom at the Fermi level.", "The resistivity times λ is 16.0 × 10⁻¹⁶ Ω m² along a, 34.7 along b and 56.4 along c, with a harmonic mean of 27.5."]}, "run_times": {"this_property": ["r²SCAN single point with band energies, 5 runs (28 atoms, 120 k-points): from 29 s (bands at 105 k-points) to 2.4 min (bands at 320 k-points) on 16 vCPUs (Intel Xeon), summing to 7.2 min.", "BoltzTraP2, band interpolation and Boltzmann transport, 3 runs (28 atoms, 15 bands): from 3 s (46 irreducible k-points) to 3 s (256 irreducible k-points) on 4 vCPUs (Intel Xeon), summing to 9 s.", "Together these used 1.9 vCPU-hours."]}}